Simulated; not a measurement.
{"formula": "Na4MgU3N8", "space_group": "R-3m", "property": "refractive index and optical absorption", "method": {"name": "r²SCAN with spin–orbit coupling, by independent particles, with the shift that would give HSE06's gap without the coupling, and without excitons, local fields or phonons", "program": "dft", "known_error": "In our tests it missed 15 measured gaps of compounds of Tl, Pb or Bi by 0.4 eV on average, mostly too low, and eight refractive indices were 4% too high."}, "notes": ["Each transition is smeared by 0.1 eV, which limits how well an onset is placed.", "The remaining notes are on the crystal's structure and ground state.", "In our tests against measurement, r²SCAN bound U₂N₃ too strongly, by 0.12 to 0.15 eV per atom, though it had UN's formation energy right.", "The gap in r²SCAN is typically 20 to 30% too narrow, by our tests.", "With spin–orbit coupling a gap in r²SCAN is usually too narrow, so it needn't be nearer the real one than the gap without."], "caution": "Some of these results are doubtful; see the notes after them.", "values": {"refractive_index_at_long_wavelengths": 2.48, "electronic_permittivity": 6.13, "refractive_index_at_589_nm": 2.66, "refractive_index_at_589_nm_by_polarisation": {"across c": 2.84, "along c": 2.25}, "birefringence_at_long_wavelengths": 0.475, "birefringence_at_589_nm": 0.587, "abbe_number": null, "onset_of_direct_absorption_at_1_per_μm_eV": 2.64, "onset_above_band_gap_eV": 0.44, "onset_of_direct_absorption_at_10_per_μm_eV": 2.93, "direct_absorption_at_589_nm_per_μm": 0, "efficiency_of_an_ideal_solar_cell_0.5_μm_thick_by_direct_absorption_percent": 8.6}, "structure": {"cell": {"a": 6.846, "c": 16.706}, "sites": [["Na", "3a", 0, 0, 0], ["Na", "9e", 0.5, 0, 0], ["Mg", "3b", 0, 0, 0.5], ["U", "9d", 0.5, 0, 0.5], ["N", "6c", 0, 0, 0.2303], ["N", "18h", 0.1546, 0.8454, 0.1054]], "relaxed_in": "r²SCAN", "starting_structure": "a calculated one from the Alexandria database"}, "ground_state": {"method": "r²SCAN", "program": "dft", "energy_above_hull_meV_per_atom": 0, "magnetic_order": "none"}, "notes_on_the_results": {"notes": ["Every transition is moved up by 1.33 eV, which without the coupling would make the least direct gap 2.86 eV, as in HSE06. The coupling narrows r²SCAN's least direct gap by 0.53 eV, to 1.00 eV, which the shift makes 2.33 eV. It narrows r²SCAN's band gap by 0.47 eV, and the same change turns the 2.68 eV in HSE06 into 2.21 eV. The calculated cell is nearly 4 copies of a smaller one, whose bands it folds together, so the least direct gap here may be an indirect gap of that smaller cell.", "Direct absorption that is under 1 per μm, but can still matter in a thick piece, begins at the least direct gap of 2.33 eV.", "The polarisations' onsets lie close together: their spread, from where one reaches 1 per μm to where all do, is 0.06 eV.", "Up to 9 eV, the mean ε₂, smoothed by 0.1 eV, has peaks of 6.4 at 4.9 eV and 6.4 at 6.0 eV.", "The mean index rises by 0.2218 from 656 to 486 nm, for an Abbe number of 7.5, which doesn't count, since the crystal absorbs at or near those wavelengths.", "Sunlight (AM1.5G) offers 10.5 mA/cm² above the band gap of 2.21 eV, of which a film 500 nm thick on a mirror, with no reflection at its front, absorbs 5.0 by direct transitions. With only the radiative loss of a perfect absorber with that gap, a film's efficiency would be 8.6%. That is as uncertain as the absorption near the edge.", "Without the coupling, by the same functional and shift, absorption would reach 1 per μm at 3.00 eV, which is 0.32 eV above its band gap of 2.68 eV; the index at 589 nm would be 2.64; the Abbe number would be 11.0; a film's efficiency would be 4.2%.", "With an empty 5f shell, the real absorption can begin far under HSE06's gap. UO₃'s begins about 1 eV under it (Wei et al., Chem. Sci. 16, 6744, 2025), and uranyl salts absorb from 2.5 eV (Skrodzki et al., Sci. Rep. 8, 11629, 2018), though our HSE06 gives UO₂F₂ a gap of 5.0 eV. The shift exceeds the unshifted direct gap with the coupling, so the strength of the absorption near the edge is uncertain. r²SCAN misplaces the f levels of uranium, so the transitions from or to them are unreliable."]}, "run_times": {"this_property": ["r²SCAN single point (16 atoms, 50 k-points): 10 s on 4 vCPUs (Intel Xeon).", "HSE06 single point with band energies (16 atoms, 4×4×4 k-mesh, bands at 1 k-point): 64 s on 16 vCPUs (Intel Xeon).", "r²SCAN+SOC single point with band energies (16 atoms, 50 k-points, with a search for the band edges over many further k-points): 12 s on 16 vCPUs (Intel Xeon).", "r²SCAN+SOC single point with independent-particle optics (16 atoms, 4×4×4 k-mesh, 16×16×16 k-mesh for the optics, 170 empty bands): 39 min on 32 vCPUs (Intel Xeon).", "r²SCAN single point with independent-particle optics (16 atoms, 4×4×4 k-mesh, 16×16×16 k-mesh for the optics, 149 bands): 1.8 min on 16 vCPUs (Intel Xeon).", "r²SCAN single point with independent-particle optics (16 atoms, 4×4×4 k-mesh, 149 bands, k·p interpolation between the k-points): 2.3 min on 4 vCPUs (Intel Xeon).", "Together these used 22 vCPU-hours."]}}